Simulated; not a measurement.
{"formula": "FrAgF4", "space_group": "Immm", "property": "spin–orbit splittings at the band edges", "method": {"name": "r²SCAN with spin–orbit coupling", "program": "dft", "known_error": "In our tests on 11 semiconductors with no atom heavier than tellurium, r²SCAN's split-off energies were typically 5% under the measured ones (in Carrier and Wei, arXiv:cond-mat/0403409), while its gaps are usually too narrow, and its spin splittings have had only one test against measurement (Sakano et al., arXiv:1205.3005)."}, "notes": ["The bands, and so the gap, were made self-consistent with spin–orbit coupling, with no atom moved.", "The crystal has an inversion, which with time reversal keeps every level twofold, so no band's spins are split.", "Coordinates of k are in the reciprocal axes of the conventional cell.", "The remaining notes are on the crystal's structure and ground state.", "Nearly all the compounds of Fr from which the hull is built are copies of like elements' compounds, so a missing competing phase is likelier than usual.", "In our tests on oxides and fluorides of Cu or Ag that is beyond divalent, the gap in r²SCAN was typically 45 to 65% narrower than HSE06's, which may itself be too wide."], "caution": "The crystal's structure or ground state is in some doubt; see the notes after the results.", "structure": {"cell": {"a": 5.345, "b": 6.514, "c": 13.103}, "sites": [["Fr", "4i", 0, 0, 0.2162], ["Ag", "2b", 0, 0.5, 0.5], ["Ag", "2d", 0.5, 0, 0.5], ["F", "4g", 0, 0.2056, 0], ["F", "4j", 0.5, 0, 0.353], ["F", "8l", 0, 0.2948, 0.3944]], "relaxed_in": "r²SCAN", "starting_structure": "a guess, made by putting other elements into another crystal's structure, with its cell estimated from like compounds, by learned potentials and a fit to DFT's volumes"}, "values": {"r²SCAN_gap_without_the_coupling_eV": 2.13, "r²SCAN_gap_with_the_coupling_eV": 2.09, "valence_top_at": "zone-boundary point k = (0.5, 0.5, 0)", "conduction_bottom_at": "zone-boundary point k = (0, 0, 1)", "valence_spin_splitting_meV": 0, "valence_spin_splitting_coefficient_α_eV_Å": 0, "conduction_spin_splitting_meV": 0, "conduction_spin_splitting_coefficient_α_eV_Å": 0}, "ground_state": {"method": "r²SCAN", "program": "dft", "energy_above_hull_meV_per_atom": 8, "magnetic_order": "none"}, "notes_on_the_results": {"notes": ["Without the coupling, neither edge is a threefold level that lies clear of the other bands, so no split-off energy is given.", "The remaining notes are on the crystal's structure and ground state.", "The crystal lies 8 meV per atom above another structure of this formula, one built by analogy with a form of LiAgF₄, in space group C2/c."]}, "run_times": {"this_property": ["r²SCAN+SOC single point with band energies (12 atoms, 48 k-points, with a search for the band edges over many further k-points): 97 s on 16 vCPUs (AMD EPYC)."]}}